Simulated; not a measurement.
{"reaction": "Ti(NHtBu)(NMe2)3 → Ti(NMe2)3 + NHtBu", "what": "Loss of NHtBu from (tert-butylamido)tris(dimethylamido)titanium as a radical, in the gas", "ligands": {"NHtBu": "tert-butylamido", "NMe2": "dimethylamido"}, "about": "Each species is calculated as one uncharged molecule in vacuum, in its lowest form found, whatever its form in a real solid, liquid or vapour. Molecules are chosen to fill series, and some have never been made.", "series": ["Loss of NHtBu from M(NHtBu)(NMe2)3 as a radical, in the gas", "Loss of X from Ti(NMe2)3X as a radical, in the gas", "Loss of NHtBu from Ti(NHtBu)Z3 as a radical, in the gas"], "method": {"program": "The DFT code, in Gaussian basis sets, with all electrons and scalar relativity (X2C).", "structures": "Shapes, conformers and spins were searched with the learned potential OrbMol-v2. The lowest few of each spin were then relaxed in PBE0-D3(BJ), which also gave the harmonic vibrations. That used x2c-TZVPPall on C and H, and the energies' basis on other atoms.", "energies": "Single points on those structures, each with a search for lower electronic states, in x2c-TZVPPall (quadruple zeta from K on) with added diffuse functions, and with no counterpoise correction. Open shells are unrestricted, and so is a singlet where that lowers it. Each species has the spin that is lowest in ωB97M-V, which is the main method. ωB97M(2) is a double hybrid. Its second-order term can fail badly for a partly filled d shell, above all in the first row.", "CCSD(T)": "On restricted Hartree–Fock orbitals, in x2c-TZVPPall, plus MP2's change on going to x2c-QZVPPall with added diffuse functions. Hf to Hg instead have cc-pwCVTZ-PP and cc-pwCVQZ-PP, with core potentials. The valence is correlated, with any shells just under it, and the rest is frozen. It isn't extrapolated to a complete basis.", "thermal_terms": "An ideal gas at 1 bar, of rigid rotors with PBE0-D3(BJ)'s unscaled harmonic vibrations. The entropy of modes under about 100 cm⁻¹ is damped by Grimme's formula. Only one conformer counts, so entropies and free energies of floppy molecules are rough. All the methods share these terms, and the spin–orbit shift.", "charges_and_bond_orders": "Intrinsic charges and spin populations come from the DFT code's own form of intrinsic atomic orbitals, and bond orders are Wiberg–Mayer indices in similar orbitals.", "spin_orbit_coupling": "Only degenerate radicals' first-order lowering is counted, from their PBE0 orbitals, or for a free atom from the DFT code's built-in PBE atom."}, "check_against_measurements": "This reaction counts as unchecked, as the check had too few cases like it. On 30 measured transition metals' bond enthalpies (nearly all to F, Cl or methyl, and none of them to Zr or Hf), ωB97M-V is off by a mean of 18 kJ/mol (4.8%), and passes the marks that were set beforehand.", "check_of_the_search": "Of 139 random reactions that were searched again, with 2.5 times the effort and other random starts, 0 of 263 species and 2 of 32 saddles came out over 4 kJ/mol lower. The largest fall in a barrier was 41 kJ/mol (13%). The reaction enthalpies moved by a mean of 0.1 kJ/mol (0.04%). That leaves out 1 whose repeat hadn't ended.", "doubts": ["Some of these results are doubtful; see the notes after them."], "products_less_reactants": {"enthalpy_at_298_K_kJ_per_mol": {"ωB97M-V": 346.2, "PBE0-D3(BJ)": 343.8, "r²SCAN-D4": 352.3, "ωB97M(2)": 369.8, "CCSD(T)": 377.0}, "agreement": "The 5 values agree on its sign. They span 33 kJ/mol, or 10% of ωB97M-V's.", "its_parts_kJ_per_mol": {"ωB97M-V electronic energy": 356.2, "spin–orbit shift": 0.0, "PBE0-D3(BJ) zero-point energy": -11.5, "heating to 298 K": 1.5}, "PBE0-D3(BJ)_entropy_at_298_K_J_per_mol_K": 197, "ωB97M-V_Gibbs_energy_at_1_bar_kJ_per_mol": {"298 K": 288, "500 K": 246, "700 K": 205}, "D3(BJ)_dispersion's_part_of_PBE0's_value_kJ_per_mol": 30.2}, "the_broken_bond_in_PBE0-D3(BJ)": {"ligand": "NHtBu", "distances_Å": {"Ti–N": 1.903}, "bond_order": 1.0, "relaxed_force_constant_N_per_m": 294, "ligand's_intrinsic_charge_e": -0.33, "ligand's_Bader_charge_e": -0.53, "electronic_energy_to_part_the_unrelaxed_fragments_kJ_per_mol": 385, "their_relaxation_afterwards_kJ_per_mol": {"the rest": -27, "the ligand": -4}}, "ceilings_on_the_rate": {"method": "A rough ceiling, as no path was searched: the equilibrium constant, times the rate at which the two products would rejoin if every collision of hard spheres 5 Å across did so, and at most kT/h. A barrier to rejoining, a change of spin or the need to line up makes the real rate lower, perhaps by powers of ten. It's the forward rate alone, in the high-pressure limit, so a small molecule at a reactor's pressure can be far slower, and a surface far faster. The rates aren't checked against measurements, and an error of 10 kJ/mol changes one 8-fold at 300 °C. The methods share their entropies, whose error can be tenfold too, and isn't in the spread.", "200 °C": {"log10_of_the_rate_per_s": {"ωB97M-V": -18.0, "PBE0-D3(BJ)": -17.8, "r²SCAN-D4": -18.7, "ωB97M(2)": -20.6, "CCSD(T)": -21.4}, "spread_across_methods_in_powers_of_ten": 3.7, "in_ωB97M-V": {"set_by": "the products' parting", "ΔH_kJ_per_mol": 345, "log10_of_the_prefactor_of_exp(−ΔH/RT)_per_s": 20.0}}, "300 °C": {"log10_of_the_rate_per_s": {"ωB97M-V": -11.4, "PBE0-D3(BJ)": -11.1, "r²SCAN-D4": -11.9, "ωB97M(2)": -13.5, "CCSD(T)": -14.2}, "spread_across_methods_in_powers_of_ten": 3.0, "in_ωB97M-V": {"set_by": "the products' parting", "ΔH_kJ_per_mol": 343, "log10_of_the_prefactor_of_exp(−ΔH/RT)_per_s": 19.9}}, "400 °C": {"log10_of_the_rate_per_s": {"ωB97M-V": -6.7, "PBE0-D3(BJ)": -6.5, "r²SCAN-D4": -7.2, "ωB97M(2)": -8.5, "CCSD(T)": -9.1}, "spread_across_methods_in_powers_of_ten": 2.6, "in_ωB97M-V": {"set_by": "the products' parting", "ΔH_kJ_per_mol": 342, "log10_of_the_prefactor_of_exp(−ΔH/RT)_per_s": 19.9}}}, "species": [{"species": "Ti(NHtBu)(NMe2)3", "name": "(tert-butylamido)tris(dimethylamido)titanium", "formula": "C10H28N4Ti", "spin": "singlet", "starts_relaxed": {"by the learned potential": 40, "by DFT, until clearly higher": 2}, "in_PBE0-D3(BJ)": {"bonds_to_the_centre": [{"ligand": "NHtBu", "count": 1, "distances_Å": {"Ti–N": 1.903}, "bond_order": 1.0, "relaxed_force_constant_N_per_m": 294, "ligand's_intrinsic_charge_e": -0.33}, {"ligand": "NMe2", "count": 1, "distances_Å": {"Ti–N": 1.892}, "bond_order": 0.99, "relaxed_force_constant_N_per_m": 308, "ligand's_intrinsic_charge_e": -0.31}, {"ligand": "NMe2", "count": 1, "distances_Å": {"Ti–N": 1.915}, "bond_order": 0.92, "relaxed_force_constant_N_per_m": 291, "ligand's_intrinsic_charge_e": -0.35}, {"ligand": "NMe2", "count": 1, "distances_Å": {"Ti–N": 1.904}, "bond_order": 0.96, "relaxed_force_constant_N_per_m": 292, "ligand's_intrinsic_charge_e": -0.33}], "angles_degrees": {"N–Ti–N": [106, 108, 109, 110, 111, 113]}, "centre's_charge_e": {"intrinsic": 1.33, "Bader": 2.12}, "dipole_moment_D": 0.35, "highest_filled_level_eV": -5.78, "orbital_gap_eV": 5.41, "zero_point_energy_kJ_per_mol": 1004.3, "entropy_at_298_K_J_per_mol_K": 652, "strongest_harmonic_infrared_bands_[cm⁻¹,km/mol]": [[992, 385], [1292, 151], [2963, 415], [2968, 336], [2996, 193]], "atoms_Å": "Ti 0.000 0.000 0.000; C -1.279 3.109 -0.634; C -2.329 2.057 -0.300; C -3.297 2.618 0.739; C -3.095 1.685 -1.570; N -1.668 0.881 0.248; H -0.582 2.725 -1.380; H -0.713 3.381 0.259; H -1.747 4.010 -1.035; H -4.059 1.877 0.997; H -2.762 2.889 1.651; H -3.809 3.506 0.361; H -3.845 0.920 -1.355; H -3.606 2.551 -2.000; H -2.404 1.285 -2.315; H -2.334 0.307 0.755; C 1.033 1.493 2.436; N 1.209 0.599 1.326; C 2.556 0.101 1.210; H 1.686 2.375 2.353; H 0.000 1.837 2.481; H 1.274 1.004 3.391; H 2.655 -0.561 0.343; H 2.858 -0.473 2.099; H 3.284 0.916 1.083; C 1.735 1.422 -1.951; N 0.745 0.403 -1.717; C 0.416 -0.306 -2.924; H 1.977 1.948 -1.026; H 1.383 2.170 -2.678; H 2.666 0.997 -2.355; H -0.324 -1.086 -2.737; H 0.002 0.367 -3.690; H 1.300 -0.792 -3.365; C 0.300 -2.797 1.092; N -0.355 -1.857 0.224; C -1.393 -2.467 -0.567; H 1.069 -2.303 1.686; H -0.411 -3.265 1.788; H 0.778 -3.610 0.525; H -1.912 -1.720 -1.175; H -0.998 -3.236 -1.247; H -2.149 -2.950 0.069"}}, {"species": "Ti(NMe2)3", "name": "tris(dimethylamido)titanium", "formula": "C6H18N3Ti", "spin": "doublet", "⟨S²⟩_in_ωB97M-V": 0.754, "starts_relaxed": {"by the learned potential": 32, "by DFT, until clearly higher": 1}, "in_PBE0-D3(BJ)": {"bonds_to_the_centre": [{"ligand": "NMe2", "count": 3, "distances_Å": {"Ti–N": 1.912}, "bond_order": 0.94, "relaxed_force_constant_N_per_m": 294, "ligand's_intrinsic_charge_e": -0.37}], "angles_degrees": {"N–Ti–N": [120]}, "centre's_charge_e": {"intrinsic": 1.12, "Bader": 1.73}, "centre's_intrinsic_spin_population": 1.11, "dipole_moment_D": 0.0, "highest_filled_level_eV": -4.65, "orbital_gap_eV": 4.0, "zero_point_energy_kJ_per_mol": 640.9, "entropy_at_298_K_J_per_mol_K": 517, "strongest_harmonic_infrared_bands_[cm⁻¹,km/mol]": [[599, 210], [991, 456], [1292, 172], [2966, 762], [3002, 274]], "atoms_Å": "Ti 0.000 0.000 0.000; C 2.470 1.646 0.042; N 1.031 1.610 0.056; C 0.455 2.928 0.118; H 2.889 0.636 0.031; H 2.859 2.181 -0.837; H 2.869 2.151 0.934; H 0.750 3.463 1.033; H -0.637 2.882 0.096; H 0.770 3.545 -0.736; C -2.789 -0.985 0.243; N -1.807 -0.005 0.630; C -2.342 0.972 1.542; H -2.372 -1.697 -0.473; H -3.659 -0.514 -0.237; H -3.162 -1.555 1.107; H -2.731 0.500 2.455; H -1.574 1.685 1.849; H -3.170 1.542 1.092; C 1.922 -1.640 -1.560; N 0.781 -1.607 -0.683; C 0.298 -2.927 -0.370; H 1.687 -2.147 -2.507; H 2.773 -2.170 -1.108; H 2.254 -0.629 -1.811; H -0.545 -2.882 0.324; H -0.036 -3.466 -1.269; H 1.077 -3.539 0.106"}}, {"species": "NHtBu", "name": "tert-butylaminyl radical", "formula": "C4H10N", "smiles": "CC(C)(C)[NH]", "spin": "doublet", "⟨S²⟩_in_ωB97M-V": 0.754}], "notes_on_the_results": {"doubts": ["ωB97M-V's reaction energy is 31 kJ/mol below CCSD(T)'s 387 (both electronic), so the main value is unsure."]}, "run_times": ["search over shapes, conformers and spins, with the learned potential OrbMol-v2, 3 runs (15 to 43 atoms): 44 to 632 s each on 4 vCPUs (AMD EPYC).", "PBE0-D3(BJ) relaxations and vibrations, in the DFT code, 2 runs (28 to 43 atoms): 239 to 982 s each on 16 vCPUs (AMD EPYC).", "single points in four functionals, with PBE0's charges and bond orders, in the DFT code, 2 runs (28 to 43 atoms): 211 to 455 s each on 16 vCPUs (AMD EPYC).", "PBE0-D3(BJ) relaxations and vibrations, in the DFT code (15 atoms): 48 s on 4 vCPUs (AMD EPYC).", "single points in four functionals, with PBE0's charges and bond orders, in the DFT code (15 atoms): 65 s on 4 vCPUs (AMD EPYC).", "CCSD(T) in a triple-zeta basis, and MP2 in a quadruple-zeta one, in the DFT code (43 atoms): 211 s on one H100.", "CCSD(T) in a triple-zeta basis, and MP2 in a quadruple-zeta one, in the DFT code (28 atoms): 116 s on one H200.", "CCSD(T) in a triple-zeta basis, and MP2 in a quadruple-zeta one, in the DFT code (15 atoms): 133 s on 16 vCPUs (AMD EPYC).", "PBE0-D3(BJ) single points of the two unrelaxed fragments, in the DFT code (28 atoms): 21 s on 16 vCPUs (AMD EPYC)."]}